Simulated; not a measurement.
{"formula": "Hf5Ge4", "space_group": "Pnma", "property": "orbital make-up of the electronic states", "method": {"name": "r²SCAN, with Löwdin's projections of the states", "program": "our DFT code", "known_error": "In our tests on 61 crystals, our DFT code and VASP agreed within 0.05 eV on a centre and 1 point on a share nine times in ten, but another choice of orbitals often changes a share by 10 to 60% of itself, and typically moves a centre by 0.1 eV, or by 0.3 for an early metal's d and 0.7 for a metal's p."}, "notes": ["Our DFT code projects the states on free atoms' orbitals, made orthogonal by Löwdin's method, and our own script averages over energy, so counts and shares are approximate.", "A shell's centre is the mean energy of the middle 80% of its filled states, over all its element's atoms, and its marks are the means around their 10% and 90% points. Its count includes its share of the bonds, so a formally empty shell has one too.", "Energies are from the Fermi level, and states are counted down to −17 eV. A shell may have gaps between its marks, so its centre is a mean and needn't be a level. Weight in a distant band can pull a mark far out, and the centre too.", "Densities of states are of both spins, and are converged to about 5%, except beside narrow peaks and in dips. Those at the Fermi level are averaged over about 0.1 eV, so beside a steep edge they take in its tail.", "The rest of the states lies in shells that aren't named, such as most elements' outer s, or in no orbital, as between the atoms. Most metals' empty p shells aren't projected on, so their neighbours' counts and shares take in part of that weight.", "These states are calculated without spin–orbit coupling, which would split Hf 5d."], "values": {"filled_shells": {"Hf 5d": {"electrons_per_atom": 3.1, "centre_eV": -2.43, "lower_mark_eV": -7.2, "upper_mark_eV": -0.5}, "Ge 4s": {"electrons_per_atom": 1.3, "centre_eV": -9.37, "lower_mark_eV": -11.0, "upper_mark_eV": -6.2}, "Ge 4p": {"electrons_per_atom": 3.0, "centre_eV": -3.36, "lower_mark_eV": -6.1, "upper_mark_eV": -1.6}}, "states_at_the_fermi_level_per_eV_per_atom": 0.36, "mean_states_per_eV_per_atom_in_ranges_from_the_fermi_level": {"−1.5 to 0 eV": 0.56, "−0.3 to 0 eV": 0.3, "0 to 0.3 eV": 0.5, "0 to 1.5 eV": 0.42}, "shares_at_the_fermi_level_percent": {"Hf 5d": 83, "Ge 4p": 10, "Ge 4s": 1, "the rest": 5}, "states_at_the_fermi_level_per_eV_per_atom_of_its_element": {"Hf 5d": 0.54, "Ge 4s": 0.008, "Ge 4p": 0.083}}, "structure": {"cell": {"a": 7.026, "b": 13.413, "c": 7.105}, "sites": [["Hf", "4c", 0.1837, 0.25, 0.0027], ["Hf", "8d", 0.0164, 0.0953, 0.3232], ["Hf", "8d", 0.1432, 0.6235, 0.1659], ["Ge", "4c", 0.0558, 0.25, 0.6127], ["Ge", "4c", 0.3228, 0.25, 0.3541], ["Ge", "8d", 0.1998, 0.0409, 0.9651]], "relaxed_in": "r²SCAN", "starting_structure": "a calculated one from the Materials Project"}, "ground_state": {"method": "r²SCAN", "program": "our DFT code", "energy_above_hull_meV_per_atom": 0, "magnetic_order": "none"}, "notes_on_the_results": {"notes": ["Within 1.5 eV of the Fermi level the density of states, per eV and atom and averaged over about 0.1 eV, is highest (0.73) at −1.30 eV. It stays above half of that from −1.58 to −0.23 eV, which reaches beyond those 1.5 eV. Within 1.5 eV of the Fermi level it is lowest (0.21) at +0.60 eV."]}, "run_times": {"this_property": ["Our DFT code, r²SCAN single point with density of states (36 atoms, 75 k-points, 500-point k-mesh for the density of states): 8.2 min on 16 vCPUs (AMD EPYC)."]}}